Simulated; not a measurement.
{"formula": "C6H12MnN8O4", "space_group": "P-1", "property": "relaxed structure and formation energy", "method": {"name": "r²SCAN+rVV10", "program": "dft", "known_error": "On molecular and organic crystals with hydrogen in our tests, none with a Hubbard U, it put 14 formation energies 0.1 eV per atom below their measured enthalpies, and made volumes 5% too small, on average. Its competing phases and elements may have used one too. Put on one zero, their energies agreed within 0.13 meV per atom in nine of ten, but about one magnetic run in fifty ended in another state."}, "notes": ["DFT took every step of the relaxation. No distortion of lower symmetry was looked for, except any that an order of spins or orbitals brings, so the crystal may be unstable against one.", "The hull is built from a list of measured and predicted phases of these elements, in the same method. Most of those were relaxed by a learned potential and then loosely by DFT, which in a few left the potential's cell as it was.", "In our tests the cohesive energies of 22 transition metals missed by 0.4 eV per atom on average, and a compound carries its elements' errors in proportion.", "The formation energy leaves out zero-point energy, which matters with so much hydrogen.", "An organic compound can lie far above the hull and still keep, since its bonds change only over high barriers.", "The groups are judged by their atoms' distances, and leave out bonds to metals.", "A label such as C1 counts that element's sites, in the structure's order.", "The formation energy is relative to antiferromagnetic δ-Mn (lower in r²SCAN+rVV10 than its usual form), graphite, O₂ molecules, N₂ molecules and H₂ molecules.", "r²SCAN makes azides too stable beside N₂. In our tests without dispersion, 11 metal azides all came out below their measured formation enthalpies (Gray and Waddington, 1956, Proc. R. Soc. Lond. A 235, 106), by 0.5 to 1.1 eV for each N₃ group. So an azide can seem stable though the real one would release energy by giving off N₂.", "Its gap is called direct or indirect in the zone of the magnetic cell, which is twice as large as the crystal's primitive cell and folds its bands.", "Without a U, the gap in r²SCAN+rVV10 of a compound with moments on an open d shell can be several times too narrow.", "r²SCAN+rVV10 can choose the wrong magnetic order, or give one to a crystal that really has none."], "caution": "Some of these results are doubtful; see the notes after them.", "structure": {"cell": {"a": 5.418, "b": 8.188, "c": 7.5, "alpha": 62.84, "beta": 88.95, "gamma": 87.11}, "sites": [["Mn", "1a", 0, 0, 0], ["C", "2i", 0.1612, 0.5067, 0.3516], ["C", "2i", 0.212, 0.3966, 0.5508], ["C", "2i", 0.3227, 0.5142, 0.1875], ["O", "2i", 0.1075, 0.2774, 0.8844], ["O", "2i", 0.2807, 0.9152, 0.2263], ["N", "2i", 0.0543, 0.388, 0.697], ["N", "2i", 0.1647, 0.7962, 0.6227], ["N", "2i", 0.2099, 0.8784, 0.7086], ["N", "2i", 0.2562, 0.9608, 0.7983], ["H", "2i", 0.3828, 0.6537, 0.0966], ["H", "2i", 0.2322, 0.8823, 0.3655], ["H", "2i", 0.2205, 0.4749, 0.0896], ["H", "2i", 0.3778, 0.3088, 0.602], ["H", "2i", 0.4413, -0.0262, 0.2049], ["H", "2i", 0.4841, 0.421, 0.2489]], "relaxed_in": "r²SCAN+rVV10", "before_relaxation": {"source": "a measured one from the Crystallography Open Database", "space_group": "P-1", "cell": {"a": 5.687, "b": 7.727, "c": 7.767, "alpha": 66.61, "beta": 85.83, "gamma": 88.36}, "sites": [["Mn", "1a", 0, 0, 0], ["C", "2i", 0.1487, 0.4944, 0.3527], ["C", "2i", 0.1952, 0.3938, 0.5382], ["C", "2i", 0.2992, 0.4902, 0.1914], ["O", "2i", 0.1035, 0.3001, 0.856], ["O", "2i", 0.268, 0.9622, 0.1949], ["N", "2i", 0.0498, 0.3978, 0.6817], ["N", "2i", 0.225, 0.8132, 0.5843], ["N", "2i", 0.2386, 0.8785, 0.6942], ["N", "2i", 0.26, 0.9408, 0.8088], ["H", "2i", 0.233, 0.5708, 0.0764], ["H", "2i", 0.245, 0.905, 0.328], ["H", "2i", 0.3079, 0.3635, 0.1979], ["H", "2i", 0.3312, 0.3208, 0.5652], ["H", "2i", 0.429, 0.002, 0.171], ["H", "2i", 0.4546, 0.5334, 0.195]]}}, "values": {"formation_energy_eV_per_atom": -0.226, "energy_above_hull_meV_per_atom": 356, "cohesive_energy_eV_per_atom": 4.34, "band_gap_eV": 1.14, "gap_is_direct": false, "least_direct_gap_eV": 1.25, "density_g_per_cm3": 1.77, "volume_Å3_per_atom": 9.54, "magnetic_order": "antiferromagnetic", "kind_of_order_is_decided_in_this_method": true, "net_moment_μB_per_formula_unit": 0.0, "covalent_groups_of_non_metals_per_formula_unit": {"C6H8N2O2": 1, "H2O": 2, "N3": 2}, "dimensions_of_bonding": 1, "is_polar": false, "nearest_neighbours_Å": {"O–H": 0.99, "C–H": 1.08, "N–N": 1.16, "O–N": 1.31, "C–N": 1.36, "Mn–O": 2.14}, "neighbours": {"Mn": "4 O at 2.14 Å and 2 N at 2.15 Å [MnO₄N₂ octahedron]", "C1": "1 N at 1.37 Å and 2 C at 1.37 and 1.48 Å", "C2": "1 H at 1.08 Å, 1 N at 1.36 Å and 1 C at 1.37 Å (N–C–C 122°)", "C3": "3 H at 1.09 Å and 1 C at 1.48 Å", "O1": "1 N at 1.31 Å and 1 Mn at 2.14 Å (N–O–Mn 117°)", "O2": "2 H at 0.99 Å (107° apart) and 1 Mn at 2.14 Å", "N1": "1 O at 1.31 Å and 2 C at 1.36 and 1.37 Å", "N2": "1 N at 1.16 Å", "N3": "2 N at 1.16 and 1.19 Å (179° apart)", "N4": "1 N at 1.19 Å and 1 Mn at 2.15 Å (N–N–Mn 123°)", "H1, H3, H4 and H6": "1 C at 1.08 to 1.09 Å", "H2": "1 O at 0.99 Å, facing 1 N at 1.76 Å (O–H···N 173°)", "H5": "1 O at 0.99 Å, facing 1 N at 1.75 Å (O–H···N 170°)"}, "lowest_mixture_of_other_formulas": [{"formula": "NH4CH2O2N", "space_group": "Ibam", "share_of_atoms": 0.473, "formation_energy_eV_per_atom": -0.731, "structure_is_from": "the Materials Project"}, {"formula": "C3H6N6", "space_group": "P2_1/c", "share_of_atoms": 0.323, "formation_energy_eV_per_atom": -0.23}, {"formula": "C", "share_of_atoms": 0.086}, {"formula": "Mn3O4", "space_group": "I4_1/amd", "share_of_atoms": 0.075, "formation_energy_eV_per_atom": -2.125}, {"formula": "N2", "space_group": "P4_2/mnm", "share_of_atoms": 0.043, "formation_energy_eV_per_atom": -0.047, "structure_is_from": "the Materials Project"}], "energy_above_that_mixture_meV_per_atom": 356}, "measured": ["The calculation began from the structure of COD 4504850 (Sun et al., Crystal Growth & Design, 2005, doi:10.1021/cg034223n).", "Measured: volume 10.08 Å³/atom (293 K, diffraction)."], "notes_on_the_results": {"notes": ["The crystal's relaxation moved far from the starting structure.", "Its volume ends 5% smaller than in the measured structure from which it began. The calculation leaves out thermal and zero-point expansion.", "The strongest bonds, judged by their lengths, form chains, and the shortest contact between those is N–H at 1.75 Å. Between atoms other than H it is O–N at 2.73 Å."]}, "run_times": {"relaxation_and_ground_state": ["The learned potential PET-OMat, first guess at the structure, which DFT may not use (31 atoms): 33 s on 4 vCPUs (AMD EPYC).", "r²SCAN+rVV10 single point, 39 runs (spin-polarised): from 10 s (31 atoms, 36 k-points) to 43 s (62 atoms, 96 k-points, light settings) on 16 vCPUs (AMD EPYC), summing to 12 min.", "r²SCAN+rVV10 relaxation, 15 runs (spin-polarised): from 10 s (31 atoms, 36 k-points, 2 steps) to 65 s (62 atoms, 80 k-points, 2 steps) on 16 vCPUs (AMD EPYC), summing to 9.4 min.", "r²SCAN+rVV10 single point with band energies, 2 runs (62 atoms, 80 k-points, spin-polarised): 73 s (bands at 72 k-points) and 81 s (bands at 60 k-points) on 16 vCPUs (AMD EPYC).", "Together these used 6.5 vCPU-hours."]}}